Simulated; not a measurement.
{"formula": "Ni3P", "space_group": "I-4", "property": "relaxed structure and ground state", "method": {"name": "PBE", "program": "VASP 6.6.1", "in_general": "The crystal is relaxed with density functional theory in VASP, a plane-wave PAW code, using PBE, a GGA functional, with spin. DFT starts from a learned potential's guess (PET-MAD or PET-OMat) where that lies near the starting structure, and from the starting structure too where the guess goes far. A few collinear magnetic orders are tried wherever a moment survives, and the relaxation keeps the starting symmetry unless such an order lowers it. All this is at 0 K, for perfectly ordered crystals, without zero-point energy, spin–orbit coupling, a Hubbard U or long-range dispersion forces. VASP gives the energies, forces and stresses, and our own optimiser moves the atoms and the cell, with the stress corrected for the finite cutoff."}, "values": {"volume_Å3_per_atom": 11.0, "density_g_per_cm3": 7.81, "formation_energy_eV_per_atom": -0.447, "band_gap_eV": 0.0, "magnetic_order": "none"}, "structure": {"cell": {"a": 8.961, "c": 4.384}, "sites": [["Ni", "8g", 0.0326, 0.1346, 0.2261], ["Ni", "8g", 0.0772, 0.6122, 0.0081], ["Ni", "8g", 0.1679, 0.7205, 0.4962], ["P", "8g", 0.0485, 0.2146, 0.7305]], "relaxed_in": "PBE", "starting_structure": "a measured one from the Crystallography Open Database", "before_relaxation": {"space_group": "I-4", "cell": {"a": 8.95, "c": 4.385}, "sites": [["Ni", "8g", 0.031, 0.1349, 0.222], ["Ni", "8g", 0.0783, 0.6132, 0.002], ["Ni", "8g", 0.1677, 0.7201, 0.5], ["P", "8g", 0.0458, 0.2131, 0.73]]}}, "measured": ["Measured at an unlisted temperature: a = 8.950 Å and c = 4.385 Å (Skála and Drábek, Mineralogical Magazine, 2003; COD 9011823). The relaxed volume is 0.2% larger. In the measured cell, the relaxed fractional coordinates put every atom within 0.03 Å of its measured place."], "notes_on_the_results": {"notes": ["Relaxed Ni₃P: space group I-4, 16 atoms in the primitive cell, 11.00 Å³ per atom, 7.81 g/cm³", "Neighbours: Ni1 has 4 P at 2.29 to 2.35 Å and 10 Ni at 2.48 to 2.97 Å. Ni2 has 2 P at 2.21 and 2.27 Å and 12 Ni at 2.44 to 2.92 Å. Ni3 has 3 P (1 at 2.22, 1 at 2.27 and 1 at 2.33 Å) and 10 Ni at 2.49 to 2.82 Å. P has 9 Ni at 2.21 to 2.35 Å.", "Formation energy: −0.447 eV per atom, from ferromagnetic fcc Ni (space group Fm-3m) and black P (space group Cmce; measured enthalpies start from red P or else from white P, which lies higher).", "Magnetism: no moments. No lower state came from starting with parallel spins.", "Band gap (PBE): none, so it is a metal. The density of states at the Fermi level, averaged over about 0.1 eV, is 0.58 per eV per atom."]}, "run_times": {"this_calculation": ["VASP, PBE single point, 4 runs (16 atoms): from 56 s (24 k-points, spin-polarised, light settings) to 2.2 min (160 k-points, spin-polarised, light settings) on 32 vCPUs, summing to 5.7 min.", "The learned potential PET-OMat, finite-difference Hessian to precondition DFT's relaxation (16 atoms): 10 s on 4 vCPUs (AMD EPYC).", "VASP, PBE relaxation (16 atoms, 160 k-points, 3 steps): 3.3 min on 32 vCPUs (Intel Xeon).", "VASP, PBE single point with band energies (16 atoms, 320 k-points, bands at 101 k-points): 4.0 min on 32 vCPUs (Intel Xeon).", "Together these used 6.9 vCPU-hours."]}}